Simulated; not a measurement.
{"formula": "Zn2AlAsO6", "space_group": "C2/c", "property": "band gap under pressure", "method": {"name": "r²SCAN, from cells of slightly less and more volume with the shape and atoms relaxed, at 0 K", "program": "dft", "known_error": "In our tests of r²SCAN on nine mostly stiff crystals without moments, the gap's dE/d ln V was on average 1.0 eV from the measured one and its dE/dP 7 meV per GPa, though a soft crystal's error per GPa can be many times that."}, "notes": ["The remaining notes are on the crystal's structure and ground state.", "The gap in r²SCAN is typically 20 to 30% too narrow, by our tests."], "structure": {"cell": {"a": 9.525, "b": 8.597, "c": 4.989, "beta": 97.34}, "sites": [["Zn", "8f", 0.1886, 0.0986, 0.2906], ["Al", "4e", 0, 0.4146, 0.25], ["As", "4e", 0, 0.7623, 0.25], ["O", "8f", 0.1003, 0.2667, 0.0804], ["O", "8f", 0.1033, 0.4153, 0.6149], ["O", "8f", 0.1238, 0.105, 0.6459]], "relaxed_in": "r²SCAN", "starting_structure": "a calculated one from the Alexandria database"}, "values": {"gap_slope_with_pressure_meV_per_GPa": 45.3, "gap_slope_with_log_volume_eV": -8.13, "least_direct_gap_slope_with_log_volume_eV": -7.47, "hydrostatic_bulk_modulus_GPa": 180}, "ground_state": {"method": "r²SCAN", "program": "dft", "energy_above_hull_meV_per_atom": 41, "band_gap_eV": 3.08, "magnetic_order": "none"}, "notes_on_the_results": {"notes": ["With 2% less and more volume (steps of 0.02 in ln V), and the shape and atoms relaxed, the pressure changes by +3.74 and −3.44 GPa, which is a bulk modulus of 180 GPa. Each 1% of volume changes a by 0.44%, b by 0.28% and c by 0.30%, and the angles too.", "The r²SCAN gap changes by +163 meV when squeezed and by −162 meV when stretched, so dE/d ln V is −8.13 eV and dE/dP is 45.3 meV per GPa.", "The least direct gap changes by +150 meV when squeezed and by −149 meV when stretched, so its dE/d ln V is −7.47 eV and its dE/dP is 41.6 meV per GPa."]}, "run_times": {"this_property": ["r²SCAN relaxation in a fixed cell, 7 runs (20 atoms, 196 k-points): from 14 s (2 steps) to 27 s (5 steps) on 16 vCPUs (AMD EPYC), summing to 2.5 min.", "r²SCAN single point with band energies, 3 runs (20 atoms, 48 k-points, bands at 60 k-points): 7 to 8 s each on 16 vCPUs (AMD EPYC), summing to 22 s.", "Together these used 45 vCPU-minutes."]}}